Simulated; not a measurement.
{"formula": "Cs2HfBr6", "space_group": "Fm-3m", "property": "relaxed structure and formation energy", "method": {"name": "r²SCAN+rVV10", "program": "dft"}, "notes": ["A learned potential took the relaxation's first steps, and DFT finished it. No distortion of lower symmetry was looked for, except any that an order of spins or orbitals brings, so the crystal may be unstable against one.", "The values with spin–orbit coupling rest on a further run, with no atom moved. All the others leave it out.", "The hull is built from a list of measured and predicted phases of these elements, in the same method. Most of those were relaxed by a learned potential and then loosely by DFT, which in a few left the potential's cell as it was.", "In our tests the cohesive energies of 22 transition metals missed by 0.4 eV per atom on average, and a compound carries its elements' errors in proportion.", "The formation energy is relative to bcc Cs, hcp Hf and solid Br₂.", "Our list of phases has no other structure of this formula, so none was compared.", "The relaxed crystal is itself among the listed phases, one from the Materials Project.", "The gap of a halide in r²SCAN+rVV10 is typically 25 to 35% too narrow, by our tests.", "With spin–orbit coupling a gap in r²SCAN+rVV10 is usually too narrow, so it needn't be nearer the real one than the gap without."], "values": {"formation_energy_eV_per_atom": -1.926, "energy_above_hull_meV_per_atom": 0, "cohesive_energy_eV_per_atom": 3.83, "band_gap_eV": 3.6, "gap_is_direct": false, "least_direct_gap_eV": 3.62, "density_g_per_cm3": 4.92, "volume_Å3_per_atom": 34.65, "magnetic_order": "none", "formation_energy_with_spin_orbit_eV_per_atom": -1.922, "band_gap_with_spin_orbit_eV": 3.45, "least_direct_gap_with_spin_orbit_eV": 3.45, "dimensions_of_bonding": 3, "is_polar": false, "nearest_neighbours_Å": {"Hf–Br": 2.61, "Cs–Br": 3.81}, "neighbours": {"Cs": "12 Br at 3.81 Å [CsBr₁₂ cuboctahedron]", "Hf": "6 Br at 2.61 Å [HfBr₆ octahedron]", "Br": "1 Hf at 2.61 Å and 4 Cs at 3.81 Å"}, "lowest_mixture_of_other_formulas": [{"formula": "CsHf2Br9", "space_group": "P2/c", "share_of_atoms": 0.667, "formation_energy_eV_per_atom": -1.703, "structure_is_from": "the Materials Project"}, {"formula": "CsBr", "space_group": "Pm-3m", "share_of_atoms": 0.333, "formation_energy_eV_per_atom": -2.06, "structure_is_from": "the Materials Project"}], "energy_above_that_mixture_meV_per_atom": -103}, "measured": ["Measured: formation enthalpy -1793 kJ/mol (298 K)."], "structure": {"cell": {"a": 10.764}, "sites": [["Cs", "8c", 0.25, 0.25, 0.25], ["Hf", "4a", 0, 0, 0], ["Br", "24e", 0.2427, 0, 0]], "relaxed_in": "r²SCAN+rVV10", "before_relaxation": {"source": "a calculated one from the Materials Project", "space_group": "Fm-3m", "cell": {"a": 10.965}, "sites": [["Cs", "8c", 0.25, 0.25, 0.25], ["Hf", "4a", 0, 0, 0], ["Br", "24e", 0.2382, 0, 0]]}}, "notes_on_the_results": {"notes": ["No moments survive from a start with parallel spins.", "The band gap is indirect, from Γ to X. The least direct gap lies at a point near k = (0.56, 0, 0). Here k is in the reciprocal axes of the conventional cell."], "on_the_method": {"known_error": "On compounds with a large volume per atom in our tests, it missed measured formation enthalpies by 0.06 eV per atom and volumes by 1.7% on average. Its competing phases and elements may have used any of our builds. Put on one zero, their energies agreed within 0.13 meV per atom in nine of ten, but about one magnetic run in fifty ended in another state."}}, "run_times": {"relaxation_and_ground_state": ["r²SCAN+rVV10 single point, 3 runs (9 atoms): from 7 s (3×3×3 k-mesh, spin-polarised) to 9 s (3×3×3 k-mesh) on 4 vCPUs (Intel Xeon), summing to 23 s.", "r²SCAN+rVV10 relaxation (9 atoms, 3×3×3 k-mesh, 6 steps): 11 s on 4 vCPUs (Intel Xeon).", "r²SCAN+rVV10 single point with band energies, 2 runs (9 atoms, 3×3×3 k-mesh): 6 s (bands at 21 k-points) and 8 s (bands at 11 k-points) on 4 vCPUs (Intel Xeon).", "r²SCAN+rVV10+SOC single point with band energies, 2 runs (9 atoms, 3×3×3 k-mesh): 4 s (bands at 6 k-points) and 6 s (with a search for the band edges over many further k-points) on 16 vCPUs.", "Together these used 5.9 vCPU-minutes."]}}